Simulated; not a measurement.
{"subject": "Diffusion of Si in place of Al, with one Al vacancy, along the coincidence interface of IrAl(110) with O-terminated α-quartz SiO2(0001)", "series": ["Vacancies, alone or with a guest, diffusing along the coincidence interface of IrAl(110) with O-terminated α-quartz SiO2(0001), in which the moving element changes", "Diffusion of Si in place of Al, with one Al vacancy, along interfaces of IrAl (CsCl type), in which the liner or cap changes"], "method": "Plane-wave PAW r²SCAN, at a cutoff of 570 eV, with no spin–orbit coupling, zero-point energy, tunnelling or entropy. The periodic cell has 228 sites and one defect, 8.5 Å from its images. Its size is fixed, as are the atoms at its second interface, 12.9 Å away through the IrAl and 11.5 Å on the other side. The perfect crystal's cell has 128 sites, and meshes that are about as dense. A learned potential proposed the defect's forms and the hops between them, some of several atoms at once, from 4.5 Å into the IrAl, where heights are negative, to 1.0 Å beyond the interface. The guest wasn't tried on the sites of the SiO2 or inside that, where it may lie lower. An optimiser of ours then relaxed on r²SCAN's forces the forms that might be lowest, and the forms and saddles of the lowest routes, aiming at 0.03 eV/Å, on 3 k-points and with a Gaussian smearing of 0.25 eV. Those runs had no spin. It passed by those of the host's hops that the potential, corrected by the case's DFT results, put about 0.3 eV or more under their route's top. For some lesser hop it found only a path that stays under the route's top, and no saddle. Hops in which atoms pass from site to site in a ring round the cell, or that take an antisite about half its width from the rest of the defect, were left out. Each relaxed hop was traced from end to end, in steps that move no atom by more than about 1 Å, so a short one may have no points but its ends and its top. No frequencies were calculated. Each energy is a single point on 19 k-points, with a search for lower electronic states, extrapolated from a smearing of 0.15 eV. There the program solves a few k-points and interpolates to the rest, and the search's trials take a coarser mesh. The other methods are such single points on r²SCAN's deciding structures, on 19 k-points, scaled to their own volume of IrAl: PBEsol (510 eV, lengths × 0.9984) and RPBE (510 eV, lengths × 1.0128). Lengths, charges and moments are r²SCAN's. A route is a chain of hops that carries Si on without end, at least partly along the named direction, and its migration barrier is its highest point over that defect's lowest form. A guest and its vacancy or extra atom travel together, within about half the cell's width, so routes on which they part are left out. Of the host's atoms only Al was sent from site to site, so forms and routes with antisites weren't sought, though any that turned up count. They could raise or lower the barrier. Each migration barrier counts from the lowest state in its own cell, so where the interface binds the mover it can have a higher one than the crystal and still carry more.", "known_errors": "In random cases without a gap, a second search, twice as hard and on another potential, changed the easiest direction's value by 0.03 eV on average (2% of the mean value), and by over 0.1 eV in 4 of 32, and the other direction's by 0.02 eV on average (1% of the mean value), and by over 0.1 eV in 3 of 32. In tests, mostly of metals' grain boundaries, a new search in a cell of about twice the area changed the easiest direction's value by 0.15 eV on average (8% of the mean value), and by over 0.1 eV in 7 of 12, and the other direction's by 0.13 eV on average (6% of the mean value), and by over 0.1 eV in 3 of 11. One ordered boundary or interface at 0 K isn't a real one, which is more disordered and has many routes. Perfect IrAl is barely stable against vacancies, and in r²SCAN slightly unstable. ", "lab_check": "This sort missed its lab check, of activation energies along wires' interfaces. Differences between liners or caps were off by 0.39 eV, or 128% of their measured size. Real liners and caps are often amorphous, and ours are crystals.", "clean_interface": {"method": "r²SCAN", "surface_cells_of_wire_and_partner": [10, 6], "angle_between_their_shortest_lattice_vectors_deg": 0.0, "wire_strain_percent": 0, "partner_principal_strains_percent": [1.4, -0.6], "wire_thickness_A": 12.9, "partner_thickness_A": 11.5, "wire_atoms_in_a_full_layer": 20, "wire_atoms_added_at_the_interface": 6, "wires_outer_layers": [{"atoms": 6, "spacing_from_the_partners_first_layer_A": 0.51}, {"atoms": 20, "spacing_from_the_partners_first_layer_A": 2.4}], "pairs_across_the_interface": {"Al-O": {"shortest_A": 1.7, "within_2.24_A": {"pairs_per_nm2": 14.2, "mean_A": 1.84}}, "Al-Si": {"shortest_A": 3.0}, "Ir-O": {"shortest_A": 3.05}, "Ir-Si": {"shortest_A": 4.02}}, "work_of_parting_one_layer_within_the_wire_J_m2": 3.75, "partner": "Every layer of it has distorted, by 0.19 to 1.0 Å.", "found_by": "learned potentials' searches over translations and the number of the wire's formula units, with the lowest forms relaxed in r²SCAN. The orientation and termination were chosen, and the interface was kept sharp.", "antisites": "The clean interface already has Ir on sites of the crystal's Al (1.3 to 1.4 Å from the plane). Sites here are named by their atoms in the clean cell. So a guest or vacancy in such an atom's place is really on the other sublattice, and its binding includes that antisite's removal, while the other element in its place restores the crystal's order."}, "doubts": ["Some of these results are doubtful; see the notes after them."], "in_the_perfect_crystal": [{"defect": "Si in place of Al, with one Al vacancy", "searched": {"PET-MAD": {"starts": 20, "forms": 4, "paths": 5}, "r²SCAN": {"forms": 2, "paths": 2}}, "forms": [{"form": "A", "Si": {"neighbours_A": {"Ir": [2.5, 2.5, 2.5, 2.5, 2.6, 2.6, 2.6, 2.6], "Al": [3.01, 3.01, 3.01, 3.01, 3.12]}, "next_atom_beyond_those_A": 4.12, "Voronoi_volume_A3": 13.2, "from_the_nearest_Al_site_A": 0.09, "Bader_charge_e": 1.23}, "emptiest_Al_site_before_it_was_emptied": {"neighbours_A": {"Ir": [2.59, 2.59, 2.59, 2.59, 2.59, 2.59, 2.59, 2.59], "Al": [2.99, 2.99, 2.99, 2.99, 2.99, 2.99]}, "next_atom_beyond_those_A": 4.23, "Voronoi_volume_A3": 13.4}, "nearest_atom_to_that_site_now_A": 2.58, "Si_to_that_A": 2.9, "over_the_lowest_form_eV": {"r²SCAN": 0.0}}, {"form": "B", "Si": {"neighbours_A": {"Ir": [2.52, 2.52, 2.55, 2.55, 2.55, 2.55, 2.57, 2.57], "Al": [3.0, 3.0, 3.0, 3.0, 3.04, 3.04]}, "next_atom_beyond_those_A": 4.21, "Voronoi_volume_A3": 13.0, "from_the_nearest_Al_site_A": 0.03, "Bader_charge_e": 1.26}, "emptiest_Al_site_before_it_was_emptied": {"neighbours_A": {"Ir": [2.59, 2.59, 2.59, 2.59, 2.59, 2.59, 2.59, 2.59], "Al": [2.99, 2.99, 2.99, 2.99, 2.99, 2.99]}, "next_atom_beyond_those_A": 4.23, "Voronoi_volume_A3": 13.4}, "nearest_atom_to_that_site_now_A": 2.6, "Si_to_that_A": 4.2, "over_the_lowest_form_eV": {"r²SCAN": 0.23}}], "main_hops": [{"hop": 1, "between_forms": ["A", "A"], "atoms_that_move_A": [["Si", 2.81]], "Si_at_the_top": {"neighbours_A": {"Ir": [2.24, 2.24, 2.24, 2.24]}, "next_atom_beyond_those_A": 3.33, "Voronoi_volume_A3": 16.6, "Bader_charge_e": 1.98}, "top_over_its_two_ends_eV": {"r²SCAN": [1.77, 1.77]}, "top_over_the_lowest_form_eV": {"r²SCAN": 1.77}}, {"hop": 2, "between_forms": ["A", "B"], "atoms_that_move_A": [["Al", 2.86]], "Al_at_the_top": {"neighbours_A": {"Ir": [2.29, 2.29, 2.31, 2.31]}, "next_atom_beyond_those_A": 3.28, "Voronoi_volume_A3": 17.2, "Bader_charge_e": 2.19}, "top_over_its_two_ends_eV": {"r²SCAN": [2.63, 2.4]}, "top_over_the_lowest_form_eV": {"r²SCAN": 2.63}}], "lowest_route_in_any_direction": {"hops_in_a_repeat": 5, "repeat_A": 2.99, "highest_hop": 2, "migration_barrier_eV": {"r²SCAN": 2.63, "PBEsol": 2.56, "RPBE": 2.32}}}], "at_the_interface": [{"defect": "Si in place of Al, with one Al vacancy", "searched": {"PET-MAD": {"starts": 292, "forms": 323, "paths": 365}, "r²SCAN": {"forms": 56, "paths": 43, "further_tops_looked_at": 21}}, "forms": [{"form": "A", "Si": {"height_A": -1.73, "neighbours_A": {"Ir": [2.42, 2.46, 2.5, 2.5, 2.51, 2.53]}, "next_atom_beyond_those_A": 2.91, "Voronoi_volume_A3": 16.4, "from_the_nearest_Al_site_A": 0.17, "Bader_charge_e": 0.97}, "emptiest_Al_site_before_it_was_emptied": {"height_A": -3.76, "neighbours_A": {"Ir": [2.5, 2.56, 2.56, 2.57, 2.58, 2.59, 2.6, 2.6]}, "next_atom_beyond_those_A": 2.93, "Voronoi_volume_A3": 13.3}, "nearest_atom_to_that_site_now_A": 2.32, "Si_to_that_A": 2.93, "over_the_lowest_form_eV": {"r²SCAN": 0.0}}, {"form": "B", "Si": {"height_A": -3.67, "neighbours_A": {"Ir": [2.42, 2.46, 2.52, 2.55, 2.56, 2.56, 2.57, 2.62]}, "next_atom_beyond_those_A": 3.01, "Voronoi_volume_A3": 13.1, "from_the_nearest_Al_site_A": 0.08, "Bader_charge_e": 1.33, "moment_muB": 0.0}, "emptiest_Al_site_before_it_was_emptied": {"height_A": -3.73, "neighbours_A": {"Ir": [2.52, 2.54, 2.58, 2.58, 2.59, 2.6, 2.6, 2.61]}, "next_atom_beyond_those_A": 2.93, "Voronoi_volume_A3": 13.4}, "nearest_atom_to_that_site_now_A": 2.37, "Si_to_that_A": 2.95, "over_the_lowest_form_eV": {"r²SCAN": 0.46}}, {"form": "C", "Si": {"height_A": -1.7, "neighbours_A": {"Ir": [2.45, 2.48, 2.49, 2.54, 2.56, 2.58, 2.97], "O": [2.78], "Al": [2.96, 2.97, 3.04]}, "next_atom_beyond_those_A": 3.68, "Voronoi_volume_A3": 14.7, "from_the_nearest_Al_site_A": 0.67, "Bader_charge_e": 1.05}, "emptiest_Al_site_before_it_was_emptied": {"height_A": -3.76, "neighbours_A": {"Ir": [2.5, 2.56, 2.56, 2.57, 2.58, 2.59, 2.6, 2.6]}, "next_atom_beyond_those_A": 2.93, "Voronoi_volume_A3": 13.3}, "nearest_atom_to_that_site_now_A": 2.3, "Si_to_that_A": 2.93, "over_the_lowest_form_eV": {"r²SCAN": 0.78}}, {"form": "D", "Si": {"height_A": -3.71, "neighbours_A": {"Ir": [2.46, 2.47, 2.5, 2.52, 2.55, 2.59, 2.6, 2.6]}, "next_atom_beyond_those_A": 2.96, "Voronoi_volume_A3": 13.1, "from_the_nearest_Al_site_A": 0.07, "Bader_charge_e": 1.2, "moment_muB": -0.0}, "emptiest_Al_site_before_it_was_emptied": {"height_A": -3.68, "neighbours_A": {"Ir": [2.49, 2.53, 2.57, 2.57, 2.59, 2.61, 2.63, 2.64], "Al": [2.95, 2.99, 3.0, 3.02, 3.03]}, "next_atom_beyond_those_A": 3.46, "Voronoi_volume_A3": 13.4}, "nearest_atom_to_that_site_now_A": 2.27, "Si_to_that_A": 2.96, "over_the_lowest_form_eV": {"r²SCAN": 0.86}}, {"form": "E", "Si": {"height_A": -3.71, "neighbours_A": {"Ir": [2.46, 2.47, 2.53, 2.54, 2.56, 2.56, 2.56, 2.6]}, "next_atom_beyond_those_A": 2.94, "Voronoi_volume_A3": 12.9, "from_the_nearest_Al_site_A": 0.02, "Bader_charge_e": 1.22, "moment_muB": 0.0}, "emptiest_Al_site_before_it_was_emptied": {"height_A": -1.56, "neighbours_A": {"Ir": [2.51, 2.57, 2.59, 2.59, 2.64, 2.67], "Al": [2.92, 3.02, 3.04, 3.05, 3.1]}, "next_atom_beyond_those_A": 3.6, "Voronoi_volume_A3": 17.4}, "nearest_atom_to_that_site_now_A": 2.42, "Si_to_that_A": 4.25, "over_the_lowest_form_eV": {"r²SCAN": 1.11}}, {"form": "F", "Si": {"height_A": -0.97, "neighbours_A": {"O": [1.83]}, "next_atom_beyond_those_A": 2.48, "Voronoi_volume_A3": 14.4, "from_the_nearest_Al_site_A": 0.24, "Bader_charge_e": 1.27, "moment_muB": -0.0}, "emptiest_Al_site_before_it_was_emptied": {"height_A": -1.56, "neighbours_A": {"Ir": [2.51, 2.57, 2.59, 2.59, 2.64, 2.67], "Al": [2.92, 3.02, 3.04, 3.05, 3.1]}, "next_atom_beyond_those_A": 3.6, "Voronoi_volume_A3": 17.4}, "nearest_atom_to_that_site_now_A": 2.46, "Si_to_that_A": 4.2, "over_the_lowest_form_eV": {"r²SCAN": 1.46}}, {"form": "G", "Si": {"height_A": -1.85, "neighbours_A": {"Ir": [2.36, 2.41, 2.48, 2.5, 2.6, 2.62], "Al": [2.7, 2.84]}, "next_atom_beyond_those_A": 3.1, "Voronoi_volume_A3": 15.1, "from_the_nearest_Al_site_A": 0.82, "Bader_charge_e": 0.95}, "emptiest_Al_site_before_it_was_emptied": {"height_A": -3.73, "neighbours_A": {"Ir": [2.52, 2.54, 2.58, 2.58, 2.59, 2.6, 2.6, 2.61]}, "next_atom_beyond_those_A": 2.93, "Voronoi_volume_A3": 13.4}, "nearest_atom_to_that_site_now_A": 2.34, "Si_to_that_A": 2.77, "host_atoms_well_off_their_sites": 1, "over_the_lowest_form_eV": {"r²SCAN": 1.74}}, {"form": "H", "Si": {"height_A": -3.68, "neighbours_A": {"Ir": [2.42, 2.5, 2.53, 2.55, 2.55, 2.56, 2.58, 2.6]}, "next_atom_beyond_those_A": 2.96, "Voronoi_volume_A3": 13.0, "from_the_nearest_Al_site_A": 0.06, "Bader_charge_e": 1.29}, "emptiest_Al_site_before_it_was_emptied": {"height_A": -0.87, "neighbours_A": {"O": [1.89]}, "next_atom_beyond_those_A": 2.53, "Voronoi_volume_A3": 16.0}, "nearest_atom_to_that_site_now_A": 1.92, "Si_to_that_A": 4.83, "over_the_lowest_form_eV": {"r²SCAN": 1.78}}, {"form": "I", "Si": {"height_A": -3.74, "neighbours_A": {"Ir": [2.39, 2.5, 2.52, 2.53, 2.55, 2.56, 2.57, 2.61]}, "next_atom_beyond_those_A": 2.92, "Voronoi_volume_A3": 12.9, "from_the_nearest_Al_site_A": 0.12, "Bader_charge_e": 1.31, "moment_muB": 0.0}, "emptiest_Al_site_before_it_was_emptied": {"height_A": 0.69, "neighbours_A": {"O": [1.74, 1.95, 2.07]}, "next_atom_beyond_those_A": 2.55, "Voronoi_volume_A3": 12.3}, "nearest_atom_to_that_site_now_A": 2.04, "Si_to_that_A": 4.48, "host_atoms_well_off_their_sites": 1, "over_the_lowest_form_eV": {"r²SCAN": 2.79}}], "main_hops": [{"hop": 1, "between_forms": ["G", "E"], "atoms_that_move_A": [["Si", 2.77], ["Al", 2.11]], "Si_at_the_top": {"height_A": -2.53, "neighbours_A": {"Ir": [2.23, 2.26, 2.26, 2.32], "Al": [2.72]}, "next_atom_beyond_those_A": 3.26, "Voronoi_volume_A3": 16.4, "Bader_charge_e": 1.64}, "top_over_its_two_ends_eV": {"r²SCAN": [1.2, 1.83]}, "top_over_the_lowest_form_eV": {"r²SCAN": 2.94}}, {"hop": 2, "between_forms": ["B", "D"], "atoms_that_move_A": [["Si", 2.88]], "Si_at_the_top": {"height_A": -3.63, "neighbours_A": {"Ir": [2.17, 2.23, 2.25, 2.27]}, "next_atom_beyond_those_A": 3.22, "Voronoi_volume_A3": 16.4, "Bader_charge_e": 2.04, "moment_muB": -0.0}, "top_over_its_two_ends_eV": {"r²SCAN": [2.48, 2.09]}, "top_over_the_lowest_form_eV": {"r²SCAN": 2.95}}, {"hop": 3, "between_forms": ["one that isn't listed", "one that isn't listed"], "atoms_that_move_A": [["Al", 2.93], ["Al", 2.88]], "Al_at_the_top": {"height_A": -4.67, "neighbours_A": {"Ir": [2.3, 2.3, 2.33, 2.35]}, "next_atom_beyond_those_A": 3.19, "Voronoi_volume_A3": 17.4, "Bader_charge_e": 2.17}, "top_over_the_lowest_form_eV": {"r²SCAN": 3.04}}, {"hop": 4, "between_forms": ["one that isn't listed", "one that isn't listed"], "atoms_that_move_A": [["Al", 3.33]], "Al_at_the_top": {"height_A": -2.59, "neighbours_A": {"Ir": [2.36, 2.37, 2.37, 2.41]}, "next_atom_beyond_those_A": 3.03, "Voronoi_volume_A3": 18.0, "Bader_charge_e": 2.14, "moment_muB": 0.0}, "top_over_the_lowest_form_eV": {"r²SCAN": 3.06}}, {"hop": 5, "between_forms": ["F", "C"], "atoms_that_move_A": [["Al", 3.06], ["Si", 0.8]], "Si_at_the_top": {"height_A": -0.75, "neighbours_A": {"O": [1.79]}, "next_atom_beyond_those_A": 2.31, "Voronoi_volume_A3": 12.8, "Bader_charge_e": 1.96, "moment_muB": 0.0}, "top_over_its_two_ends_eV": {"r²SCAN": [1.72, 2.4]}, "top_over_the_lowest_form_eV": {"r²SCAN": 3.17}}, {"hop": 6, "between_forms": ["one that isn't listed", "one that isn't listed"], "atoms_that_move_A": [["Al", 3.37]], "Al_at_the_top": {"height_A": -2.74, "neighbours_A": {"Ir": [2.36, 2.39, 2.41, 2.45]}, "next_atom_beyond_those_A": 3.06, "Voronoi_volume_A3": 18.6, "Bader_charge_e": 2.11, "moment_muB": 0.01}, "top_over_the_lowest_form_eV": {"r²SCAN": 3.38}}, {"hop": 7, "between_forms": ["one that isn't listed", "one that isn't listed"], "atoms_that_move_A": [["Al", 2.97]], "Al_at_the_top": {"height_A": -3.52, "neighbours_A": {"Ir": [2.25, 2.33, 2.39, 2.42]}, "next_atom_beyond_those_A": 3.01, "Voronoi_volume_A3": 17.6, "Bader_charge_e": 2.19, "moment_muB": 0.0}, "top_over_the_lowest_form_eV": {"r²SCAN": 3.38}}, {"hop": 8, "between_forms": ["H", "one that isn't listed"], "atoms_that_move_A": [["Al", 3.45]], "Al_at_the_top": {"height_A": -2.42, "neighbours_A": {"Ir": [2.34, 2.36, 2.38, 2.45], "Al": [2.77]}, "next_atom_beyond_those_A": 3.22, "Voronoi_volume_A3": 17.7, "Bader_charge_e": 2.13, "moment_muB": -0.0}, "top_over_the_lowest_form_eV": {"r²SCAN": 3.39}}, {"hop": 9, "between_forms": ["H", "I"], "atoms_that_move_A": [["Al", 3.42], ["Al", 2.2], ["Al", 1.44]], "Al_at_the_top": {"height_A": 0.49, "neighbours_A": {"O": [1.77, 1.91]}, "next_atom_beyond_those_A": 2.44, "Voronoi_volume_A3": 13.6, "Bader_charge_e": 2.39, "moment_muB": 0.01}, "top_over_its_two_ends_eV": {"r²SCAN": [1.67, 0.67]}, "top_over_the_lowest_form_eV": {"r²SCAN": 3.45}}], "lowest_route_along_[001]": {"hops_in_a_repeat": 33, "repeat_A": {"[001]": 14.97, "[1-10]": 0.0}, "highest_hop": 9, "migration_barrier_eV": {"r²SCAN": 3.45, "PBEsol": 3.36, "RPBE": 2.94}}, "lowest_route_along_[1-10]": {"hops_in_a_repeat": 28, "repeat_A": {"[001]": 0.0, "[1-10]": 8.47}, "highest_hop": 5, "migration_barrier_eV": {"r²SCAN": 3.17, "PBEsol": 3.14, "RPBE": 2.83}}}], "result": {"in the perfect crystal": {"migration_barrier_eV": {"r²SCAN": 2.63, "PBEsol": 2.56, "RPBE": 2.32}}, "along [001]": {"migration_barrier_eV": {"r²SCAN": 3.45, "PBEsol": 3.36, "RPBE": 2.94}}, "along [1-10]": {"migration_barrier_eV": {"r²SCAN": 3.17, "PBEsol": 3.14, "RPBE": 2.83}}, "easiest_top_over_the_lowest_state_in_the_perfect_crystal_eV": {"r²SCAN": 3.57, "PBEsol": 3.53, "RPBE": 3.13}, "easiest_direction_less_the_perfect_crystal_eV": {"r²SCAN": 0.55, "PBEsol": 0.58, "RPBE": 0.51}, "with_the_segregation_energy_counted": {"about": "That difference plus the segregation energy is the change in the activation energy of the flux that this defect carries, while it's dilute and in equilibrium with the perfect crystal. A strongly bound one soon fills its sites, and then gains less. Another defect may carry more.", "easiest_direction_less_the_perfect_crystal_eV": {"r²SCAN": 0.95, "PBEsol": 0.97, "RPBE": 0.81}, "agreement": "The methods agree on the sign. In r²SCAN, PBEsol and RPBE that flux has a higher activation energy along the interface. They span 0.16 eV, or 16% of the largest."}, "log10_rates": {"about": "The common logarithm of (kT/h) exp(−E/kT), per second, with that migration barrier as E. The prefactor is assumed, and entropies and correlation are left out, so it may be off by a few powers of ten. It's for a defect that is already there.", "at_100_C": {"easiest direction": {"r²SCAN": -29.9, "PBEsol": -29.5, "RPBE": -25.3, "spread": 4.6}, "perfect crystal": {"r²SCAN": -22.6, "PBEsol": -21.7, "RPBE": -18.4, "spread": 4.2}}, "at_400_C": {"easiest direction": {"r²SCAN": -10.6, "PBEsol": -10.4, "RPBE": -8.0, "spread": 2.6}, "perfect crystal": {"r²SCAN": -6.5, "PBEsol": -6.0, "RPBE": -4.2, "spread": 2.3}}}}, "structures": {"of": "Si in place of Al, with one Al vacancy, at the interface, relaxed in r²SCAN", "cell_A": [[0.0, 8.4671, 0.0], [-14.9678, 0.0, 0.0], [-0.5509, -0.9643, 24.3807]], "interface_at_z_A": 12.19, "symbols": "Ir Ir Ir Ir Ir Ir Ir Ir Ir Ir Si Si Si Si Si Si O O O O O O O O O O O O Al Al Al Al Al Al Al Al Al Al Ir Ir Ir Ir Ir Ir Ir Ir Ir Ir Ir Ir Ir Ir Ir Ir Ir Ir Ir Ir Ir Ir Ir Ir Ir Ir Ir Ir Ir Ir Ir Ir Ir Ir Ir Ir Ir Ir Ir Ir Ir Ir Ir Ir Ir Ir Ir Ir Ir Ir O O O O O O O O O O O O Si Si Si Si Si Si O O O O O O O O O O O O Si Si Si Si Si Si O O O O O O O O O O O O Si Si Si Si Si Si O O O O O O O O O O O O Si Si Si Si Si Si O O O O O O O O O O O O Ir Ir Ir Al Al Al Al Al Al Al Al Al Al Al Al Al Al Al Al Al Al Al Al Al Al Al Al Al Al Al Al Al Al Al Al Al Al Al Al Al Al Al Al Al Al Al Al Al Al Al Al Al Al Al Si", "lowest_form_A": [[3.05, -0.23, 0.2], [3.31, -4.6, 0.14], [6.31, -0.38, 0.15], [6.32, -4.42, 0.19], [9.28, -0.2, 0.21], [9.23, -4.55, 0.22], [12.12, -0.31, 0.22], [12.22, -4.42, 0.24], [0.27, -0.23, 0.21], [0.08, -4.5, 0.21], [0.24, -2.73, 21.72], [5.24, -2.66, 21.55], [10.26, -2.48, 21.78], [2.75, -6.89, 21.5], [7.68, -6.74, 21.75], [12.79, -6.76, 21.79], [1.25, -2.55, 22.99], [6.49, -2.48, 22.59], [11.62, -2.32, 22.66], [3.7, -6.8, 22.83], [9.06, -6.65, 22.62], [14.03, -6.82, 22.89], [3.99, -3.16, 22.41], [9.15, -2.93, 22.92], [13.97, -3.56, 22.31], [6.5, -6.99, 22.83], [11.67, -7.21, 22.92], [1.38, -7.52, 21.98], [4.18, -7.83, 24.22], [4.09, -3.41, 24.14], [7.1, -7.71, 24.37], [7.38, -3.42, 23.81], [10.08, -7.59, 23.8], [10.66, -2.52, 0.08], [13.04, -7.75, 24.34], [12.87, -3.31, 23.64], [0.79, -7.56, 23.6], [1.73, -2.67, 0.03], [3.22, -6.8, 2.18], [3.21, -2.57, 2.16], [6.19, -6.8, 2.15], [6.19, -2.55, 2.19], [9.19, -6.78, 2.21], [9.18, -2.55, 2.2], [12.18, -6.79, 2.19], [12.2, -2.53, 2.24], [0.2, -6.76, 2.2], [0.23, -2.56, 2.2], [3.21, -4.67, 4.28], [3.21, -0.45, 4.28], [6.19, -4.69, 4.28], [6.18, -0.42, 4.28], [9.18, -4.67, 4.3], [9.18, -0.44, 4.31], [12.18, -4.66, 4.31], [12.2, -0.43, 4.32], [0.23, -4.67, 4.31], [0.21, -0.42, 4.31], [3.2, -2.56, 6.38], [3.21, -6.79, 6.35], [6.2, -2.57, 6.37], [6.18, -6.78, 6.35], [9.19, -2.55, 6.38], [9.19, -6.8, 6.37], [12.19, -2.56, 6.37], [12.19, -6.78, 6.37], [0.21, -2.54, 6.39], [0.22, -6.79, 6.4], [3.22, -0.44, 8.52], [3.23, -4.66, 8.45], [6.15, -0.43, 8.46], [6.18, -4.65, 8.45], [9.17, -0.44, 8.47], [9.21, -4.67, 8.47], [12.18, -0.42, 8.49], [12.17, -4.65, 8.43], [0.23, -0.43, 8.53], [0.19, -4.64, 8.5], [3.24, -6.63, 10.58], [3.42, -2.64, 10.36], [6.18, -6.7, 10.5], [6.09, -2.52, 10.48], [9.18, -6.82, 10.47], [9.2, -2.6, 10.54], [12.13, -6.98, 10.62], [12.16, -2.35, 10.57], [0.27, -6.76, 10.5], [0.16, -2.55, 10.58], [1.88, -4.15, 12.92], [7.42, -4.27, 12.97], [12.76, -4.79, 13.82], [4.63, -8.47, 12.97], [10.12, -8.46, 13.07], [13.89, -8.14, 13.11], [2.86, -1.74, 13.92], [8.06, -1.56, 13.78], [12.95, -1.96, 13.93], [5.48, -5.85, 13.93], [10.47, -6.01, 14.16], [0.27, -5.96, 13.95], [3.84, -0.56, 14.33], [9.12, -8.96, 14.31], [13.61, -0.6, 14.46], [6.55, -4.74, 14.31], [11.48, -4.99, 14.85], [1.27, -4.79, 14.34], [0.49, -3.54, 15.02], [5.81, -3.42, 14.85], [10.73, -3.6, 15.15], [3.05, -7.78, 14.95], [8.3, -7.69, 14.88], [12.72, -8.05, 15.36], [4.97, -1.02, 15.4], [10.04, -1.09, 15.5], [-0.08, -1.02, 15.39], [7.6, -5.24, 15.43], [12.15, -5.57, 16.19], [2.42, -5.3, 15.37], [0.4, -2.39, 16.14], [5.5, -2.39, 16.07], [10.47, -2.44, 16.25], [2.9, -6.66, 16.11], [8.05, -6.65, 16.09], [12.74, -7.02, 16.6], [1.84, -2.16, 16.84], [6.84, -2.14, 16.92], [11.83, -2.16, 17.06], [4.33, -6.45, 16.84], [9.4, -6.44, 16.96], [14.22, -6.79, 17.14], [4.35, -2.98, 17.04], [9.34, -2.89, 17.31], [14.32, -2.87, 17.28], [6.87, -7.19, 17.05], [11.74, -7.55, 17.74], [1.84, -7.16, 17.23], [2.97, -2.72, 17.85], [7.89, -2.73, 18.0], [12.95, -2.66, 18.1], [5.48, -7.01, 17.83], [10.29, -6.97, 18.19], [0.5, -7.01, 18.13], [2.54, -4.12, 18.52], [7.44, -4.18, 18.54], [12.46, -4.0, 18.87], [5.09, -8.45, 18.46], [9.55, -8.21, 18.88], [0.21, -8.34, 19.01], [3.16, -1.62, 19.02], [7.96, -1.75, 19.29], [13.13, -1.52, 19.22], [5.65, -5.98, 19.07], [10.5, -5.76, 19.24], [0.62, -5.76, 19.14], [4.17, -9.01, 19.67], [8.74, -9.0, 20.0], [14.08, -8.96, 20.02], [6.53, -4.81, 19.71], [11.46, -4.68, 19.94], [1.67, -4.69, 19.76], [0.87, -3.48, 20.44], [5.57, -3.69, 20.35], [10.49, -3.59, 20.64], [3.37, -7.78, 20.3], [7.72, -8.01, 20.74], [13.09, -7.83, 20.64], [5.03, -1.22, 20.84], [9.8, -1.1, 21.1], [-0.18, -1.25, 21.24], [7.48, -5.39, 20.9], [12.34, -5.4, 21.1], [2.59, -5.4, 20.87], [13.54, -4.69, 10.87], [1.78, -8.89, 10.8], [10.87, -4.65, 10.9], [4.73, -4.67, 2.14], [4.7, -0.46, 2.08], [7.7, -4.66, 2.18], [7.7, -0.46, 2.17], [10.7, -4.69, 2.2], [10.69, -0.43, 2.23], [13.67, -4.65, 2.23], [13.7, -0.45, 2.15], [1.73, -4.7, 2.1], [1.7, -0.43, 2.22], [4.71, -2.55, 4.26], [4.68, -6.79, 4.23], [7.66, -2.55, 4.28], [7.69, -6.79, 4.25], [10.68, -2.54, 4.26], [10.69, -6.78, 4.27], [13.7, -2.54, 4.28], [13.69, -6.78, 4.26], [1.72, -2.55, 4.28], [1.72, -6.78, 4.25], [4.69, -0.48, 6.42], [4.69, -4.63, 6.43], [7.66, -0.44, 6.43], [7.71, -4.67, 6.41], [10.7, -0.44, 6.43], [10.67, -4.67, 6.41], [13.68, -0.43, 6.46], [13.71, -4.67, 6.42], [1.72, -0.44, 6.45], [1.71, -4.66, 6.42], [4.68, -6.8, 8.49], [7.65, -6.77, 8.44], [7.66, -2.56, 8.53], [10.7, -6.79, 8.51], [10.69, -2.53, 8.49], [13.68, -6.78, 8.54], [13.67, -2.53, 8.53], [1.76, -6.76, 8.49], [1.72, -2.56, 8.53], [4.56, -0.46, 11.06], [10.4, -6.66, 12.58], [7.63, -8.87, 10.58], [7.83, -4.82, 11.16], [10.46, -0.55, 11.3], [13.91, -6.21, 12.87], [13.93, -8.83, 11.34], [1.62, -4.67, 11.11], [2.21, -2.38, 12.46], [4.93, -6.74, 12.58], [7.61, -2.53, 12.46], [12.87, -3.28, 12.8], [4.76, -4.65, 10.46]], "top_of_the_easiest_route_A": [[3.05, -0.23, 0.2], [3.31, -4.6, 0.14], [6.31, -0.38, 0.15], [6.32, -4.42, 0.19], [9.28, -0.2, 0.21], [9.23, -4.55, 0.22], [12.12, -0.31, 0.22], [12.22, -4.42, 0.24], [0.27, -0.23, 0.21], [0.08, -4.5, 0.21], [0.24, -2.73, 21.72], [5.24, -2.66, 21.55], [10.26, -2.48, 21.78], [2.75, -6.89, 21.5], [7.68, -6.74, 21.75], [12.79, -6.76, 21.79], [1.25, -2.55, 22.99], [6.49, -2.48, 22.59], [11.62, -2.32, 22.66], [3.7, -6.8, 22.83], [9.06, -6.65, 22.62], [14.03, -6.82, 22.89], [3.99, -3.16, 22.41], [9.15, -2.93, 22.92], [13.97, -3.56, 22.31], [6.5, -6.99, 22.83], [11.67, -7.21, 22.92], [1.38, -7.52, 21.98], [4.18, -7.83, 24.22], [4.09, -3.41, 24.14], [7.1, -7.71, 24.37], [7.38, -3.42, 23.81], [10.08, -7.59, 23.8], [10.66, -2.52, 0.08], [13.04, -7.75, 24.34], [12.87, -3.31, 23.64], [0.79, -7.56, 23.6], [1.73, -2.67, 0.03], [3.24, -6.8, 2.18], [3.22, -2.57, 2.17], [6.2, -6.81, 2.15], [6.19, -2.56, 2.19], [9.19, -6.78, 2.21], [9.19, -2.56, 2.2], [12.2, -6.79, 2.18], [12.21, -2.53, 2.23], [0.22, -6.75, 2.19], [0.25, -2.56, 2.19], [3.23, -4.68, 4.29], [3.23, -0.45, 4.29], [6.2, -4.71, 4.29], [6.19, -0.45, 4.28], [9.2, -4.68, 4.29], [9.2, -0.45, 4.29], [12.2, -4.67, 4.3], [12.22, -0.44, 4.3], [0.25, -4.67, 4.3], [0.23, -0.42, 4.3], [3.22, -2.56, 6.38], [3.24, -6.78, 6.37], [6.22, -2.6, 6.39], [6.21, -6.84, 6.34], [9.21, -2.56, 6.37], [9.23, -6.82, 6.35], [12.21, -2.56, 6.35], [12.22, -6.78, 6.34], [0.23, -2.54, 6.37], [0.24, -6.78, 6.38], [3.23, -0.41, 8.51], [3.23, -4.63, 8.51], [6.22, -0.45, 8.43], [6.35, -4.79, 8.44], [9.23, -0.47, 8.44], [9.26, -4.68, 8.47], [12.21, -0.42, 8.47], [12.2, -4.66, 8.41], [0.23, -0.42, 8.5], [0.2, -4.64, 8.49], [3.18, -6.67, 10.58], [3.03, -2.55, 10.51], [6.27, -6.89, 10.48], [5.75, -1.39, 10.89], [9.3, -6.79, 10.44], [9.25, -2.58, 10.53], [12.16, -6.94, 10.62], [12.18, -2.32, 10.56], [0.18, -6.7, 10.49], [0.13, -2.56, 10.55], [1.75, -4.16, 13.01], [7.23, -4.19, 12.76], [12.7, -4.8, 13.83], [4.3, -8.35, 13.09], [10.16, -8.46, 13.09], [13.8, -8.14, 13.14], [2.71, -1.76, 14.07], [8.14, -1.64, 13.76], [12.88, -1.97, 13.96], [5.39, -5.81, 13.84], [10.42, -6.01, 14.19], [0.17, -6.0, 14.03], [3.67, -0.56, 14.49], [9.14, -8.99, 14.3], [13.55, -0.61, 14.49], [6.49, -4.7, 14.18], [11.44, -5.0, 14.87], [1.16, -4.82, 14.42], [0.4, -3.56, 15.09], [5.79, -3.4, 14.82], [10.7, -3.6, 15.18], [2.87, -7.85, 15.19], [8.27, -7.74, 14.85], [12.67, -8.06, 15.4], [4.92, -1.02, 15.4], [10.04, -1.08, 15.52], [-0.13, -1.04, 15.41], [7.6, -5.26, 15.23], [12.11, -5.57, 16.22], [2.33, -5.31, 15.43], [0.35, -2.38, 16.18], [5.46, -2.41, 16.05], [10.45, -2.44, 16.27], [2.82, -6.63, 16.24], [8.01, -6.63, 15.99], [12.68, -7.02, 16.64], [1.79, -2.15, 16.87], [6.79, -2.15, 16.92], [11.8, -2.16, 17.09], [4.28, -6.4, 16.89], [9.33, -6.41, 16.92], [14.16, -6.79, 17.21], [4.3, -3.01, 17.01], [9.3, -2.87, 17.31], [14.29, -2.86, 17.35], [6.81, -7.12, 16.95], [11.66, -7.55, 17.76], [1.8, -7.07, 17.41], [2.94, -2.73, 17.85], [7.85, -2.72, 18.0], [12.9, -2.67, 18.14], [5.46, -6.99, 17.82], [10.21, -6.95, 18.17], [0.42, -6.98, 18.23], [2.49, -4.14, 18.51], [7.42, -4.18, 18.52], [12.42, -4.03, 18.87], [5.08, -8.44, 18.44], [9.45, -8.19, 18.84], [0.16, -8.34, 19.06], [3.18, -1.64, 19.01], [7.91, -1.76, 19.3], [13.08, -1.55, 19.28], [5.66, -6.0, 19.08], [10.43, -5.76, 19.23], [0.5, -5.72, 19.24], [4.17, -9.01, 19.65], [8.71, -9.01, 19.99], [14.03, -8.98, 20.05], [6.53, -4.81, 19.72], [11.42, -4.7, 19.94], [1.64, -4.69, 19.77], [0.89, -3.44, 20.44], [5.57, -3.71, 20.36], [10.47, -3.6, 20.65], [3.37, -7.79, 20.31], [7.71, -8.02, 20.77], [13.05, -7.85, 20.66], [5.04, -1.23, 20.82], [9.8, -1.11, 21.07], [-0.21, -1.25, 21.27], [7.49, -5.39, 20.89], [12.32, -5.41, 21.09], [2.58, -5.41, 20.86], [13.53, -4.65, 10.89], [1.51, -8.82, 10.96], [10.89, -4.62, 10.92], [4.73, -4.68, 2.14], [4.71, -0.46, 2.08], [7.7, -4.67, 2.18], [7.71, -0.47, 2.17], [10.7, -4.69, 2.19], [10.7, -0.43, 2.22], [13.69, -4.65, 2.23], [13.72, -0.45, 2.14], [1.75, -4.7, 2.1], [1.71, -0.43, 2.22], [4.73, -2.56, 4.27], [4.7, -6.8, 4.25], [7.67, -2.56, 4.28], [7.7, -6.8, 4.25], [10.7, -2.55, 4.26], [10.71, -6.79, 4.25], [13.72, -2.54, 4.26], [13.71, -6.78, 4.24], [1.74, -2.55, 4.27], [1.74, -6.78, 4.26], [4.7, -0.49, 6.45], [4.72, -4.65, 6.47], [7.7, -0.47, 6.4], [7.74, -4.68, 6.39], [10.74, -0.45, 6.4], [10.7, -4.67, 6.4], [13.7, -0.42, 6.44], [13.73, -4.67, 6.41], [1.75, -0.44, 6.45], [1.75, -4.66, 6.45], [4.69, -6.76, 8.56], [5.08, -3.25, 9.59], [7.76, -6.86, 8.43], [7.67, -2.6, 8.59], [10.76, -6.8, 8.46], [10.73, -2.55, 8.47], [13.68, -6.78, 8.5], [13.68, -2.53, 8.5], [1.74, -6.76, 8.49], [1.7, -2.54, 8.49], [10.4, -6.65, 12.6], [7.92, -8.78, 10.61], [7.81, -4.87, 11.01], [10.58, -0.53, 11.32], [13.84, -6.22, 12.89], [13.84, -8.82, 11.37], [1.62, -4.68, 11.17], [1.93, -2.36, 12.66], [4.84, -6.64, 12.46], [7.56, -2.44, 12.36], [12.76, -3.29, 12.82], [3.78, -0.34, 11.44]]}, "notes_on_the_results": {"doubts": ["For Si in place of Al, with one Al vacancy, at the interface: its highest hop along [001] moves 3 atoms at once, by 7.1 Å in all, in a cell only 8.5 Å wide, so its barrier may depend on that width."]}, "run_times": ["search for forms and paths on the learned potential PET-MAD (227 atoms): 23,700 s on 16 vCPUs (AMD EPYC).", "r²SCAN relaxations of forms, paths and saddles in the DFT code, 25 runs (227 atoms): 21 to 342 s each on one H100.", "force constants on the learned potential PET-MAD, from which DFT's optimiser starts, 23 runs (227 atoms): 88 to 734 s each on 8 vCPUs (AMD EPYC, Intel Xeon).", "search for forms and paths on the learned potential PET-MAD, 11 runs (127 to 227 atoms): 4 to 5,422 s each on 8 vCPUs (AMD EPYC, Intel Xeon).", "r²SCAN single point, with a search for lower electronic states, in the DFT code, 19 runs (227 to 228 atoms): 69 to 143 s each on one H100.", "PBEsol stresses of the perfect crystal, for its lattice, in the DFT code (2 atoms): 8 s on 16 vCPUs (AMD EPYC).", "PBEsol single point, with a search for lower electronic states, in the DFT code, 7 runs (127 to 228 atoms): 29 to 38 s each on one H100.", "RPBE stresses of the perfect crystal, for its lattice, in the DFT code (2 atoms): 8 s on 16 vCPUs (AMD EPYC).", "RPBE single point, with a search for lower electronic states, in the DFT code, 7 runs (127 to 228 atoms): 22 to 40 s each on one H100.", "r²SCAN relaxations of forms, paths and saddles in the DFT code, 4 runs (127 atoms): 239 to 541 s each on 8 vCPUs (AMD EPYC, Intel Xeon).", "r²SCAN single point, with a search for lower electronic states, in the DFT code, 5 runs (127 to 128 atoms): 267 to 363 s each on 16 vCPUs (AMD EPYC, Intel Xeon).", "PBEsol single point, with a search for lower electronic states, in the DFT code (128 atoms): 115 s on 16 vCPUs (AMD EPYC).", "RPBE single point, with a search for lower electronic states, in the DFT code (128 atoms): 113 s on 16 vCPUs (AMD EPYC)."]}